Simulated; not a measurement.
{"formula": "Na2BiInBr6", "space_group": "R3", "property": "electric field gradients and quadrupole couplings", "method": {"name": "r²SCAN+rVV10", "program": "dft", "known_error": "In our tests on 74 crystals, 83 quadrupole couplings of various elements lay typically 10% from the measured ones, and within 25% four times in five, though small ones can be far off."}, "notes": ["The gradients are for atoms at rest. Vzz is the tensor's principal value of largest size. A coupling is the size of eQVzz/h, for the isotope's tabulated quadrupole moment Q (Stone, IAEA, INDC(NDS)-0833, 2021, and for Bi arXiv:2503.19488). A site's number counts its element's sites in the structure's order. The gradients are calculated with harder PAW data than usual, which can change the gradients at elements other than Bi by about a tenth.", "Spin–orbit coupling is left out, which can move the gradients at and beside Bi and In. In our tests it moved some heavy elements' by next to nothing, and Bi's in Bi₂Se₃ by over half.", "The remaining notes are on the crystal's structure and ground state.", "Without spin–orbit coupling, the gap in r²SCAN+rVV10 of a compound of Pb, Bi or Po can be far wider than the real one, as it is in PbTe and Bi₂Te₃.", "With spin–orbit coupling a gap in r²SCAN+rVV10 is usually too narrow, so it needn't be nearer the real one than the gap without."], "values": {"sites": {"Na1": {"Vzz_1e21_V_per_m2": 0.085, "asymmetry": 0.0, "isotope": "23Na", "quadrupole_coupling_size_MHz": 0.214, "highest_NQR_line_MHz": 0.107}, "Na2": {"Vzz_1e21_V_per_m2": 0.061, "asymmetry": 0.0, "isotope": "23Na", "quadrupole_coupling_size_MHz": 0.155, "highest_NQR_line_MHz": 0.077}, "Bi": {"Vzz_1e21_V_per_m2": -0.41, "asymmetry": 0.0, "Vzz_axis": "along c", "isotope": "209Bi", "quadrupole_coupling_size_MHz": 4.19, "highest_NQR_line_MHz": 0.699}, "In": {"Vzz_1e21_V_per_m2": 1.41, "asymmetry": 0.0, "isotope": "115In", "quadrupole_coupling_size_MHz": 26.3, "highest_NQR_line_MHz": 4.39}, "Br1": {"Vzz_1e21_V_per_m2": 20.8, "asymmetry": 0.3, "isotope": "79Br", "quadrupole_coupling_size_MHz": 155, "highest_NQR_line_MHz": 78.8}, "Br2": {"Vzz_1e21_V_per_m2": 20.9, "asymmetry": 0.19, "isotope": "79Br", "quadrupole_coupling_size_MHz": 156, "highest_NQR_line_MHz": 78.5}}}, "structure": {"cell": {"a": 7.474, "c": 20.344}, "sites": [["Na", "3a", 0, 0, 0], ["Na", "3a", 0, 0, 0.4836], ["Bi", "3a", 0, 0, 0.6758], ["In", "3a", 0, 0, 0.1932], ["Br", "9b", 0.0124, 0.3379, 0.7497], ["Br", "9b", 0.0164, 0.6154, 0.253]], "relaxed_in": "r²SCAN+rVV10", "starting_structure": "a calculated one from the Alexandria database"}, "ground_state": {"method": "r²SCAN+rVV10", "program": "dft", "energy_above_hull_meV_per_atom": 62, "magnetic_order": "none"}, "notes_on_the_results": {"notes": ["By Löwdin's projections, Bi's p orbital along the axis of Vzz holds 0.67 electrons, and the two across it 0.67 each on average. These counts move charge from anions to cations, so they compare only between sites with like neighbours, and to about 0.03 electron. In our tests an imbalance of under 0.2 electron followed the gradient poorly."]}, "run_times": {"this_property": ["r²SCAN+rVV10 single point with electric field gradients (10 atoms, 5×5×5 k-mesh, 800 eV cutoff): 71 s on 4 vCPUs (AMD EPYC).", "r²SCAN+rVV10 single point (10 atoms, 5×5×5 k-mesh): 26 s on 4 vCPUs (AMD EPYC).", "Together these used 6.5 vCPU-minutes."]}}